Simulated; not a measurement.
{"formula": "KMgBe2F8", "space_group": "P-1", "property": "magnetic ground state among collinear orders", "method": {"name": "r²SCAN", "program": "dft", "known_error": "On insulators without a U in our tests, it told rightly whether a magnet has a net moment or is an antiferromagnet in 124 of 135, missed measured ordered moments by 0.4 μB on average, and gave an order to 9 of 22 that really have none. Its competing phases and elements may have used any of our builds. Put on one zero, their energies agreed within 0.13 meV per atom in nine of ten, but about one magnetic run in fifty ended in another state."}, "notes": ["The moments are spins alone, and a site's is that within a sphere whose radius is about 0.4 of its atom's shortest bond.", "A label such as F3 counts that element's sites, in the structure's order.", "Where the moments lie on non-metals, the gap in r²SCAN can be far narrower than a hybrid functional's."], "caution": "Some of these results are doubtful; see the notes after them.", "values": {"magnetic_order": "ferromagnetic", "kind_of_order_is_decided_in_this_method": false, "net_moment_μB_per_formula_unit": 1.0, "magnetisation_T": 0.079, "site_moments_μB": {"F3": 0.43}, "list_of_orders_from_another_structure_or_filling": [{"order": "spins opposed in 1/3 of the F–F pairs at 2.90 Å, all at 5.67 Å and 1/3 at 6.89 Å (0.2 μB on F)", "energy_meV_per_magnetic_atom": -0.1}, {"order": "parallel spins (0.2 μB on F)", "energy_meV_per_magnetic_atom": 0}, {"order": "spins opposed in 1/3 of the F–F pairs at 2.90 Å, 2/3 at 5.67 Å and 1/3 at 6.89 Å (0.2 μB on F)", "energy_meV_per_magnetic_atom": 1.5}, {"order": "spins opposed in 1/3 of the F–F pairs at 2.90 Å, all at 5.67 Å and 2/3 at 6.89 Å (0.2 μB on F)", "energy_meV_per_magnetic_atom": 3.9}, {"order": "spins opposed in all of the F–F pairs at 2.90 Å, all at 5.67 Å and none at 6.89 Å (0.2 μB on F)", "energy_meV_per_magnetic_atom": 34}]}, "structure": {"cell": {"a": 4.928, "b": 4.96, "c": 7.269, "alpha": 104.16, "beta": 96, "gamma": 118.24}, "sites": [["K", "1a", 0, 0, 0], ["Mg", "1f", 0.5, 0, 0.5], ["Be", "2i", 0.2611, 0.4629, 0.717], ["F", "2i", 0.0736, 0.8275, 0.3264], ["F", "2i", 0.2836, 0.761, 0.6798], ["F", "2i", 0.383, 0.6041, 0.9631], ["F", "2i", 0.4949, 0.6142, 0.3463]], "relaxed_in": "r²SCAN", "starting_structure": "a calculated one from the Alexandria database"}, "ground_state": {"method": "r²SCAN", "program": "dft", "energy_above_hull_meV_per_atom": 62}, "notes_on_the_results": {"notes": ["By their coarse meshes of k-points, the list's energies can be several meV off.", "The runs in the list of orders had another structure, spin state or filling of the orbitals than the ground state, so their energies don't measure the coupling of its spins.", "The crystal's relaxation began in space group R-3 with 12 atoms in the primitive cell, and didn't keep that symmetry.", "The magnetic order is undecided, since the lowest states are too close to rank with confidence. One of them has opposed spins and no net moment, and the values are for another.", "This is the lowest state found from ten collinear starts. The list's distances and energies, per magnetic atom, are from rougher runs with fewer k-points, on the structure to which parallel spins first relaxed. With the two compared states relaxed and with the full k-points, the best other state (spins opposed in 1/3 of the pairs at 2.90 Å, all at 5.67 Å and 2/3 at 6.89 Å) lies 0.1 meV per magnetic atom higher. The list leaves out further states, from +5.6 up. The atoms that count as magnetic here are 1/4 of the F.", "Parallel spins gain 196 meV per magnetic atom by a distortion that changes the crystal's symmetry, to which an opposed order led, and the comparison allows for that."]}}